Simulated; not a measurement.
{"formula": "Cu4MnCl6F", "space_group": "F-43m", "property": "band gap", "method": {"name": "HSE06, without phonons or spin–orbit coupling", "program": "dft", "known_error": "In our tests HSE06 and r²SCAN disagreed on which magnets are half-metals, as on Co₂MnSi and Co₂FeSi, and we have no test of one spin's gap against measurement."}, "notes": ["HSE06 exaggerates a metal's splitting of the spins, and can make a half-metal of one that really has no such gap, or no moments.", "The calculation keeps the crystal's symmetry, so it could miss a gap that needs orbitals or charges to order, or atoms to pair.", "The remaining notes are on the crystal's structure and ground state.", "r²SCAN binds monovalent Cu in halides too weakly against divalent Cu and the metal, by 0.3 to 0.5 eV for each Cu atom in our tests against measurement. So it makes the real CuCl, CuBr and CuI unstable, and halides with less Cu too stable.", "r²SCAN+U can choose the wrong magnetic order, or give one to a crystal that really has none."], "caution": "The crystal's structure or ground state is in some doubt; see the notes after the results.", "values": {"band_gap_eV": 0.0, "gap_of_one_spin_eV": 3.69, "sizes_of_the_largest_moments_within_atomic_spheres_μB": {"Mn": 4.39, "Cu": 0.15}}, "structure": {"cell": {"a": 10.232}, "sites": [["Cu", "16e", 0.3706, 0.3706, 0.3706], ["Mn", "4a", 0, 0, 0], ["Cl", "24f", 0.2447, 0, 0], ["F", "4c", 0.25, 0.25, 0.25]], "relaxed_in": "r²SCAN+U (U = 1.7 eV on Mn)", "starting_structure": "a calculated one, made by putting other elements into a structure from the Materials Project or the Crystallography Open Database and relaxing it with the learned potential PET-OMat"}, "ground_state": {"method": "r²SCAN+U", "program": "dft", "energy_above_hull_meV_per_atom": 113, "band_gap_eV": 0.0, "magnetic_order": "ferromagnetic"}, "notes_on_the_results": {"notes": ["It is a half-metal in HSE06: the minority spin has a gap of 3.69 eV, with the Fermi level about 0.6 eV above the gap's lower edge.", "In r²SCAN+U it is a half-metal too.", "The remaining notes are on the crystal's structure and ground state.", "The Mn ions lie on a symmetry axis and, by a rough count from the net moment, may have their d level partly filled. Uniform strains that split it led to no clearly lower state, but no run started from a Jahn–Teller distortion that alternates from ion to ion. So r²SCAN+U could have missed a gap that needs such a distortion, or an order of the orbitals or charges.", "The ground state's Fermi level lies less than 0.1 eV below a gap of about 1.8 eV, with 1 hole between them for every 12 atoms.", "The crystal comes out as a metal with its U, which suits insulators: a U favours moments, and an order of charges or orbitals that would open a gap can be missed."]}, "run_times": {"this_property": ["HSE06 single point with band energies (12 atoms, 4×4×4 k-mesh, bands at 4 k-points, spin-polarised): 1.8 min on 16 vCPUs (Intel Xeon).", "HSE06 single point with band energies (12 atoms, 4×4×4 k-mesh, bands at 4 k-points, spin-polarised): 51 s on 32 vCPUs (Intel Xeon).", "PBEsol+U single point, 2 runs (12 atoms, 2×2×2 k-mesh, spin-polarised): 4 to 5 s each on 4 vCPUs (Intel Xeon).", "PBEsol+U search for the lowest filling of the orbitals (12 atoms, 2×2×2 k-mesh, spin-polarised, light settings): 5 s on 4 vCPUs (Intel Xeon).", "Together these used 57 vCPU-minutes."]}}